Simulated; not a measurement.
{"formula": "AgWCl6", "space_group": "P-1", "property": "refractive index and optical absorption", "method": {"name": "r²SCAN+U+rVV10 by independent particles, moved to HSE06's gap, without excitons, local fields, phonons or spin–orbit coupling", "program": "dft", "known_error": "We have no test on magnets, and in our tests on 54 other crystals with direct gaps over 1.2 eV, it missed the refractive index measured below the gap by 3% on average."}, "notes": ["In a magnet one shift for all transitions is crude, and those within an ion's own shell, which colour many such crystals, are missing. If p, d or f levels of W form a band edge, spin–orbit coupling mixes them, which can brighten a weak or forbidden transition, though not one that parity forbids.", "Spin–orbit coupling, which is left out, may change the gap and this spectrum.", "The onsets share the error of HSE06's gap. In our one test on a magnet of a 4d or 5d metal HSE06's gap was about 2 eV wider than the measured one, and in 44 magnetic insulators of 3d metals it missed by 0.7 eV on average.", "The remaining notes are on the crystal's structure and ground state.", "The magnetic orders were compared without spin–orbit coupling, which is strong on W, and can change which is lowest.", "r²SCAN+U+rVV10 can choose the wrong magnetic order, or give one to a crystal that really has none.", "A U can give moments to a compound with one d electron that really has none, as it does the metal SrVO₃, and VO₂, whose ions really pair.", "With a U, an order of the d orbitals can distort a crystal far more than it really does."], "caution": "Some of these results are doubtful; see the notes after them.", "structure": {"cell": {"a": 6.137, "b": 6.191, "c": 6.717, "alpha": 62.63, "beta": 63.48, "gamma": 60.4}, "sites": [["Ag", "1a", 0, 0, 0], ["W", "1h", 0.5, 0.5, 0.5], ["Cl", "2i", 0.1013, 0.4452, 0.7355], ["Cl", "2i", 0.2771, 0.9028, 0.2618], ["Cl", "2i", 0.4467, 0.7171, 0.7332]], "relaxed_in": "r²SCAN+U+rVV10 (U = 3 eV on W)", "starting_structure": "a calculated one from the Alexandria database"}, "values": {"refractive_index_at_long_wavelengths": 2.47, "electronic_permittivity": 6.1, "refractive_index_at_589_nm": 2.5, "refractive_index_at_589_nm_by_polarisation": {"at 37° from c": 2.34, "at 53° from c": 2.47, "at 37° from a": 2.7}, "birefringence_at_long_wavelengths": 0.155, "birefringence_at_589_nm": 0.359, "abbe_number": null, "onset_of_direct_absorption_at_1_per_μm_eV": 1.07, "onset_above_band_gap_eV": 0.36, "onset_of_direct_absorption_at_10_per_μm_eV": 1.86, "direct_absorption_at_589_nm_per_μm": 13, "efficiency_of_an_ideal_solar_cell_0.5_μm_thick_by_direct_absorption_percent": 18.2}, "ground_state": {"method": "r²SCAN+U+rVV10", "program": "dft", "energy_above_hull_meV_per_atom": 6, "magnetic_order": "ferromagnetic", "kind_of_order_is_decided_in_this_method": false}, "notes_on_the_results": {"notes": ["Every transition is moved up by 0.20 eV, which makes the least direct gap 0.86 eV, as in HSE06. The band gap in HSE06 is 0.71 eV, and without phonons nothing is absorbed between the two.", "The transition across r²SCAN+U+rVV10's least direct gap, at Γ, is forbidden or nearly so: its Kane energy 2|p|²/m is under 0.01 eV. The first transition at that point whose mean Kane energy is 1 eV or more lies 2.30 eV higher.", "The polarisations' onsets lie close together: their spread, from where one reaches 1 per μm to where all do, is 0.08 eV.", "Up to 8 eV, the mean ε₂, smoothed by 0.1 eV, has peaks of 3.9 at 2.7 eV, 4.7 at 3.4 eV and 3.2 at 6.5 eV.", "Light of 589 nm lies above the direct gap, so the index there is the real part of a complex one, which we haven't tested and which can change fast with the wavelength. The mean index rises by 0.0102 from 656 to 486 nm, for an Abbe number of 146.2, which doesn't count, since the crystal absorbs at or near those wavelengths.", "Sunlight (AM1.5G) offers 60.1 mA/cm² above the band gap of 0.71 eV, of which a film 500 nm thick on a mirror, with no reflection at its front, absorbs 46.2 by direct transitions. With only the radiative loss of a perfect absorber with that gap, a film's efficiency would be 18.2%.", "The remaining notes are on the crystal's structure and ground state.", "The crystal's relaxation began in space group R-3 with 8 atoms in the primitive cell, and didn't keep that symmetry.", "The magnetic order is undecided, since the lowest states are too close to rank with confidence.", "The gap depends on the order: in r²SCAN+U+rVV10 and on the same k-points, another state, with opposed spins and no net moment, has a gap that is 0.50 eV wider.", "The gap in r²SCAN+U+rVV10 may be too narrow, but a U on Mo or W can also open a gap in a crystal that is really a metal."]}, "run_times": {"this_property": ["HSE06 single point with band energies, 2 runs (8 atoms, 48 k-points, bands at 6 k-points, spin-polarised): 42 to 65 s each on 16 vCPUs.", "PBEsol+U single point, 2 runs (8 atoms, 3×3×3 k-mesh, spin-polarised): 14 to 16 s each on 4 vCPUs (Intel Xeon).", "PBEsol+U search for the lowest filling of the orbitals (8 atoms, 3×3×3 k-mesh, spin-polarised, light settings): 2.2 min on 4 vCPUs (Intel Xeon).", "r²SCAN+U+rVV10 single point with independent-particle optics (8 atoms, 256 k-points, 79 bands, k·p interpolation between the k-points, spin-polarised): 57 s on 16 vCPUs (Intel Xeon).", "r²SCAN+U+rVV10 single point with independent-particle optics (8 atoms, 256 k-points, 1 k-point for the optics, 18 empty bands, spin-polarised): 26 s on 16 vCPUs (AMD EPYC).", "Together these used 61 vCPU-minutes."]}}